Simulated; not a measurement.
{"formula": "Sr2Fe2O5", "space_group": "Ima2", "property": "relaxed structure and formation energy", "method": {"name": "r²SCAN+U (U = 2.5 eV on Fe)", "program": "dft", "known_error": "On oxides and halides with a U in our tests, it missed measured formation enthalpies by 0.03 eV per atom and volumes by 1% on average. Its competing phases and elements may have used one too. Put on one zero, their energies agreed within 0.13 meV per atom in nine of ten, but about one magnetic run in fifty ended in another state."}, "notes": ["A learned potential took the relaxation's first steps, and DFT finished it. No distortion of lower symmetry was looked for, except any that an order of spins or orbitals brings, so the crystal may be unstable against one.", "The hull is built from a list of measured and predicted phases of these elements, in the same method. Most of those were relaxed by a learned potential and then loosely by DFT, which in a few left the potential's cell as it was.", "The energies of the metals with a U, and of O₂, F₂ and Cl₂, each have a shift that is fitted to measured formation enthalpies.", "A label such as Fe1 counts that element's sites, in the structure's order.", "The formation energy is relative to fcc Sr (ferromagnetic in r²SCAN, unlike the real metal; the moments lower that metal by about 8 meV per Sr atom), Fe's fitted energy and O₂'s fitted energy.", "Its gap is called direct or indirect in the zone of the magnetic cell, which is twice as large as the crystal's primitive cell and folds its bands.", "In our tests on oxides, the gap in r²SCAN with a U missed measured ones by 0.5 eV on average, and was about as often too wide as too narrow.", "r²SCAN+U can choose the wrong magnetic order, or give one to a crystal that really has none."], "values": {"formation_energy_eV_per_atom": -2.415, "energy_above_hull_meV_per_atom": 0, "band_gap_eV": 2.28, "gap_is_direct": false, "least_direct_gap_eV": 2.3, "density_g_per_cm3": 4.98, "volume_Å3_per_atom": 13.6, "magnetic_order": "antiferromagnetic", "kind_of_order_is_decided_in_this_method": true, "net_moment_μB_per_formula_unit": 0.0, "dimensions_of_bonding": 3, "is_polar": true, "nearest_neighbours_Å": {"Fe–O": 1.86, "Sr–O": 2.47}, "neighbours": {"Sr": "8 O at 2.47 to 2.92 Å [1 more O at 3.28 Å]", "Fe1": "6 O (2 at 1.99, 2 at 2.00 and 2 at 2.18 Å) [FeO₆ octahedron, angles 87 to 93°]", "Fe2": "4 O (2 at 1.86 and 2 at 1.90 Å) [FeO₄ tetrahedron, angles 104 to 133°]", "O1": "2 Fe at 1.90 Å (132° apart) and 2 Sr at 2.47 Å", "O2": "2 Fe at 1.99 and 2.00 Å (172° apart) and 4 Sr (2 at 2.58 and 2 at 2.64 Å)", "O3": "2 Fe at 1.86 and 2.18 Å (148° apart) and 3 Sr (1 at 2.51, 1 at 2.71 and 1 at 2.92 Å)"}, "shortest_distances_of_other_pairs_Å": {"Sr–Fe": 3.22, "Sr–Sr": 3.37, "Fe–Fe": 3.46}, "lowest_mixture_of_other_formulas": [{"formula": "Sr3Fe2O6", "space_group": "I4/mmm", "share_of_atoms": 0.611, "formation_energy_eV_per_atom": -2.55, "structure_is_from": "the Materials Project"}, {"formula": "SrFe2O4", "space_group": "P2_1/c", "share_of_atoms": 0.389, "formation_energy_eV_per_atom": -2.159, "structure_is_from": "the Materials Project"}], "energy_above_that_mixture_meV_per_atom": -17}, "measured": ["The measured magnetic order is antiferromagnetic (quoted by Vidya et al., Physical Review B, 2006).", "A real order can be non-collinear, or repeat over a longer distance than any of the few arrangements that are calculated.", "Measured on Sr2Fe2O5 (Ima2): band gap 2.0 eV (film, optical transmission edge).", "Measured: formation enthalpy -509.6 kcal/mol (298 K).", "Measured: formation enthalpy -509.6 kcal/mol, or -2.455 eV/atom (298 K).", "Measured: volume 13.57 Å³/atom (diffraction)."], "structure": {"cell": {"a": 15.473, "b": 5.708, "c": 5.543}, "sites": [["Sr", "8c", 0.1087, 0.017, 0], ["Fe", "4a", 0, 0, 0.4953], ["Fe", "4b", 0.25, 0.5683, 0.0356], ["O", "4b", 0.25, 0.6408, 0.3698], ["O", "8c", 0.0086, 0.7474, 0.2468], ["O", "8c", 0.1397, 0.0514, 0.4808]], "relaxed_in": "r²SCAN+U (U = 2.5 eV on Fe)", "before_relaxation": {"source": "a calculated one from the Materials Project", "space_group": "Ima2", "cell": {"a": 15.989, "b": 5.599, "c": 5.44}, "sites": [["Sr", "8c", 0.1099, 0.0143, 0], ["Fe", "4a", 0, 0, 0.4962], ["Fe", "4b", 0.25, 0.5669, 0.0383], ["O", "4b", 0.25, 0.6237, 0.3885], ["O", "8c", 0.006, 0.7482, 0.2474], ["O", "8c", 0.1411, 0.0425, 0.4837]]}}, "notes_on_the_results": {"notes": ["Through its 8 O, Sr shares faces with 3 Sr and 3 Fe, edges with 2 Fe, and corners with 9 Sr and 3 Fe. Through its 6 O, Fe1 shares faces with 6 Sr, edges with 2 Sr, and corners with 6 Fe (Fe–O–Fe 148 to 172°). Through its 4 O, Fe2 shares edges with 2 Sr, and corners with 6 Sr and 4 Fe (Fe–O–Fe 132 to 148°).", "Another structure of this formula, one from the Materials Project in space group Pbcm, is level with the crystal, and has nearly the same volume.", "The relaxed crystal is itself among the listed phases, and the Materials Project or the COD lists a sample in its space group.", "Occupations of the d shells' natural orbitals, out of 1 for each spin, with U = 2.5 eV on Fe: Fe1, majority 1.00 × 3, 0.99, 0.98 and minority 0.30, 0.24, 0.12, 0.10 × 2; Fe2, majority 1.00, 0.99 × 3, 0.98 and minority 0.26, 0.22, 0.21, 0.15, 0.12."]}, "run_times": {"relaxation_and_ground_state": ["r²SCAN+U single point, 6 runs (18 atoms): from 19 s (72 k-points, light settings) to 32 s (72 k-points, spin-polarised, light settings) on 4 vCPUs (AMD EPYC), summing to 2.3 min.", "r²SCAN+U single point, 12 runs (spin-polarised): from 14 s (18 atoms, 72 k-points, light settings) to 1.9 min (36 atoms, 36 k-points, light settings) on 16 vCPUs, summing to 6.8 min.", "r²SCAN+U search for the lowest filling of the orbitals (18 atoms, 9 k-points, spin-polarised, light settings): 42 s on 4 vCPUs (AMD EPYC).", "r²SCAN+U relaxation, 2 runs (spin-polarised): 27 s (36 atoms, 18 k-points, 5 steps) and 28 s (18 atoms, 72 k-points, 4 steps) on 16 vCPUs.", "r²SCAN+U single point with band energies, 3 runs (36 atoms, 80 k-points, spin-polarised): from 70 s (bands at 13 k-points) to 1.8 min (bands at 47 k-points) on 16 vCPUs, summing to 4.2 min.", "Together these used 3.4 vCPU-hours."]}}